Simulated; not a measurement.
{"formula": "GdPd2In", "space_group": "Fm-3m", "property": "Mössbauer parameters", "of": {"nucleus": "155Gd"}, "method": {"name": "r²SCAN", "program": "dft", "known_error": "In our tests its isomer shifts missed 17 measured ones by 0.02 mm/s on average, of a range of 0.7."}, "notes": ["The parameters are for atoms at rest. Velocities are for the γ ray of 86.5 keV. The coupling is eQVzz, for the ground level's tabulated quadrupole moment Q of +1270 mb (Stone, IAEA, INDC(NDS)-0833, 2021).", "The isomer shift is against a source in SmPd₃, from the density at the nucleus by a straight line that is fitted to the measured shifts of 17 sites. Thirteen of those sites are in closely related silicides, and none is in an oxide. In our tests on three metals, Vzz was 0.4 to 1.6 times the measured one.", "Spin–orbit coupling is left out, which can move the gradients at and beside Gd and In. In our tests it moved some heavy elements' by next to nothing, and Bi's in Bi₂Se₃ by over half.", "The gradients are those of the magnetic state, whose order, uneven filling of the orbitals or slight distortion can give a site a gradient or an asymmetry that the structure's symmetry forbids.", "The remaining notes are on the crystal's structure and ground state.", "A real form can lie above another if it is made at high pressure or temperature. DFT can also misrank two forms, as r²SCAN puts rutile above anatase, and hcp Co above bcc.", "r²SCAN can choose the wrong magnetic order in a metal."], "structure": {"cell": {"a": 6.794}, "sites": [["Gd", "4a", 0, 0, 0], ["Pd", "8c", 0.25, 0.25, 0.25], ["In", "4b", 0.5, 0.5, 0.5]], "relaxed_in": "r²SCAN", "starting_structure": "a measured one from the Crystallography Open Database"}, "values": {"sites": {"Gd": {"isomer_shift_mm_per_s": 0.27, "quadrupole_coupling_mm_per_s": null}}}, "ground_state": {"method": "r²SCAN", "program": "dft", "energy_above_hull_meV_per_atom": 30, "magnetic_order": "antiferromagnetic"}, "notes_on_the_results": {"notes": ["At Gd the calculation gives a quadrupole coupling eQVzz of +0.02 mm/s, from Vzz = +0.053 along ⟨100⟩ and η = 0 (a coarser mesh of k-points changes it by 0.03 mm/s), with Vzz in 10²¹ V/m². The mesh changes the quadrupole coupling by more than its size, so it isn't given as a value.", "No hyperfine field is given, since in our tests at Eu and Gd its contact part was 3 to 8 times the whole measured field.", "The structure's symmetry would allow no gradient at Gd, but the magnetic order, or a distortion too slight to be shown, breaks that symmetry.", "The remaining notes are on the crystal's structure and ground state.", "The crystal lies 30 meV per atom above another structure of this formula, one built by analogy in space group P6_3/mmc."]}, "run_times": {"this_property": ["r²SCAN single point with electric field gradients, 2 runs (8 atoms, spin-polarised): 32 s (1,210 k-points) and 56 s (2,592 k-points) on 16 vCPUs (AMD EPYC)."]}}